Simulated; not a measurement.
{"step": "MoF5* → MoF4* + F*", "covered_by": "CH3*, 8 in the cell, or 6.5 a nm²", "face": "tetragonal MoSi₂(112)", "about": "Part of a network of reactions for the thermal atomic layer deposition of MoSi2 on itself. The slab was cut from the crystal at rev-vdW-DF2's lattice (a = 3.215, c = 7.867 Å), and is 8.3 Å thick, with its lowest 57% of atoms held and Si outermost. In rev-vdW-DF2 it had the lowest surface energy of 19 endings of 9 low-index faces that aren't polar, each in its smallest cell, at chemical potentials midway between those of the film's equilibria with its two neighbouring solids. In rev-vdW-DF2's tests of this slab with Cl, CO and an adatom, a finer k-mesh than the energies' moved an energy of adsorption by up to 0.02 eV (1.8%), a wider cell (where the site was the same) by 0.03 eV (2.3%), and more held layers by 0.09 eV (7.4%), where the percentages are of those energies' mean size. Its outer atoms shift off their symmetric places, in patterns that lie within 0.02 eV a cell of one another. The film is taken to be this form of the crystal, though it may grow in another, or be amorphous.", "method": "Plane-wave PAW DFT in our DFT code. rev-vdW-DF2 made the structures and vibrations, from starts that learned potentials proposed, and r²SCAN+rVV10, optB88-vdW and RPBE are single points on those structures. optB88-vdW is close kin to rev-vdW-DF2, so their agreement shows little. RPBE has no dispersion, so it binds large fragments too weakly, to the slab and to each other. A star marks what is adsorbed. Energies are electronic, with no zero-point energy unless they say so. PET-MAD ran with D3 dispersion. The slab is Mo24Si60, with its lowest 48 atoms held, in a cell of 1.24 nm² by 25 Å, with a dipole correction. Its k-mesh is 2×2 shifted for structures and 3×3 for energies, which are extrapolated from a Gaussian smearing of 0.2 eV. Each energy had a search for lower electronic states. rev-vdW-DF2's also tested for a magnet, and the other methods have spin only where it found one. In a bond or a structure the slab's atoms are marked (s) and the layer's (l), and z is from the slab's highest atom under the layer alone. Atoms count as bonded within 1.22 times the sum of their covalent radii plus 0.1 Å, and hollows of different stacking aren't told apart. Wavenumbers are with the slab held still, so by the reduced mass the stretch of a bond to one of its atoms is too low, by up to about half where that atom is much the lighter. The layer is held still too, so the stretch of a heavy atom's bond to one of its light atoms can be several times too low. The layer's copies are spectators, and whatever the equation names is added to them. Every structure has that same count, which stay whole on the slab but are arranged anew, and its energy is taken against the layer alone, as its own search arranged it, which needn't be the lowest way. What is added can squeeze the spectators into the rest of a small cell, which can cost more than on a wide face at this coverage. Only a metal atom that is added, bare or in a complex, may bond to spectators, and not if one of its ligands is their like. Any other bond to one counts as another species, and so as another step. Whether such a layer would form, or last at a process's temperature, isn't tested here. Each reactant and product is at its lowest found, in a cell of its own with the whole layer. But MoF5* was sought by landing the free molecule, so a lower form may lie behind a barrier. A path may pass through such a form, and the values still count from the given one.", "the_layer_alone_in_rev-vdW-DF2": {"copies_by_their_bonds": {"C to 1 Si": 7, "C to 1 Mo and 1 Si; H to 1 Mo": 1}, "it_rebuilds_the_face": "It moves atoms of the slab by up to about 1.2 Å."}, "search": "The learned potential PET-MAD began 18 scans and 40 guesses with the bonds half made, tried tops in 112 further arrangements of the spectators, and refined the lowest. DFT tried 3 of its lowest paths, and a lower one may exist. Moves between sites, of the spectators too, are taken to be faster than the step.", "known_errors": ["Against 15 barriers of small molecules on Ru, Rh, Ir and NiAl, derived from measurements (three are those of functionals that match molecular beams, one of them RPBE), the mean absolute error was 0.41 eV (46% of the mean size) in rev-vdW-DF2, 0.50 (55%) in r²SCAN+rVV10, 0.35 (39%) in optB88-vdW and 0.16 (18%) in RPBE. On average rev-vdW-DF2 put the 7 from the gas 0.56 eV (77%) too low, the 5 splittings on the surface 0.29 eV (31%) too low and the 3 recombinations 0.28 eV (22%) too high. In rev-vdW-DF2, 29 differences between them of over 0.2 eV (0.87 on average) were 58% off, and 86% had the right sign. So rev-vdW-DF2 missed our pass mark (0.2 eV and 25%, with differences under 50% off and 85% right in sign). RPBE met it. Trends between faces are barely tested. No measured case had a halogen, a precursor or a large ligand, or was on Mo or a silicide.", "In all 26 whole reactions that were checked against tabulated enthalpies (of metal halides, carbonyls and RuO₄), all four methods put the way from the gaseous precursor to the film too far uphill, by a mean 1.6 to 1.9 eV a molecule (47% to 57% of the mean size). Their spread doesn't show this error, and how it's shared among the steps is unknown.", "That check is of clean faces. Among spectators only two values were checked, water's binding among O on Ru and CO's barrier to burning among O on Rh (with 0.44 of a layer, against the measured 0.5), and the mean absolute error was 0.18 eV (20% of the mean size) in rev-vdW-DF2, 0.33 (37%) in r²SCAN+rVV10, 0.18 (21%) in optB88-vdW and 0.27 (30%) in RPBE. These are too few for a pass.", "A lower arrangement may exist. A fragment that is no step's reactant has seldom had such a start.", "Of 161 random states and tops on covered faces, a search twice as long from another seed found one lower by over 0.1 eV for 29 (18%), by 1.12 eV at most, and only a higher one for 25. It found one for 1 of the 2 that had none.", "In 14 random cases with no spin in the narrower cells, VASP's r²SCAN+rVV10 gave the saddles' heights over their two ends within 0.008 eV of this program's on average (1.0% of their mean size), and 0.04 eV at worst."], "outcome": "The top is a saddle that was converged on DFT's forces, with a negative curvature along its mode. DFT relaxations from its two sides gave the structures before and after it. Those could stop at 0.05 eV/Å, so either may be a shelf and no true minimum.", "top_above_the_reactants_eV": {"covered": {"rev-vdW-DF2": 0.3, "r²SCAN+rVV10": 1.0, "optB88-vdW": 0.28, "RPBE": 0.43, "range": "0.72 eV, 143% of their mean size (0.72 eV without RPBE)"}, "clean": {"rev-vdW-DF2": 0.16, "r²SCAN+rVV10": 0.27, "optB88-vdW": 0.16, "RPBE": 0.19}}, "top_above_the_free_molecule_eV": {"covered": {"rev-vdW-DF2": -0.67, "r²SCAN+rVV10": -0.8, "optB88-vdW": -0.82, "RPBE": 1.52, "range": "2.34 eV, 246% of their mean size (0.15 eV without RPBE)", "signs": "differ, but only by RPBE's"}, "clean": {"rev-vdW-DF2": -2.59, "r²SCAN+rVV10": -3.14, "optB88-vdW": -2.71, "RPBE": -1.54}}, "rise_of_the_top_from_the_clean_face_eV": {"rev-vdW-DF2": 1.92, "r²SCAN+rVV10": 2.34, "optB88-vdW": 1.9, "RPBE": 3.06, "range": "1.16 eV, 50% of their mean size (0.44 eV without RPBE)", "signs": "agree"}, "entrance": {"about": "A rough estimate of what it costs to get through the layer. PET-MAD pressed the molecule through the layer onto the slab and lifted it off in several ways, and DFT relaxed only the highest point of the lowest one or two, with the height of its centre held and springs that keep its bonds from stretching far, which can raise it. A point whose layer then moved by over 0.8 Å is passed over, so the easiest way in may be lower. It lay 3.1 Å from the slab. That is no saddle, it includes any rearranging of the layer, and the factor has no entropy. The layer moved by up to 0.5 Å in that relaxation, so a point further in may lie higher.", "above_the_free_molecule_eV": {"rev-vdW-DF2": 0.1, "r²SCAN+rVV10": -0.18, "optB88-vdW": -0.08, "RPBE": 1.52, "range": "1.70 eV, 362% of their mean size (0.28 eV without RPBE)", "signs": "differ"}, "°C": [200, 300, 400], "log10_Boltzmann_factor": {"rev-vdW-DF2": [-1.1, -0.9, -0.8], "r²SCAN+rVV10": [0.0, 0.0, 0.0], "optB88-vdW": [0.0, 0.0, 0.0], "RPBE": [-16.2, -13.4, -11.4], "range": [16.2, 13.4, 11.4], "range_without_RPBE": [1.1, 0.9, 0.8]}}, "rates": {"about": "By transition-state theory, at kT/h over the highest in free energy of the top and the two sides, with no tunnelling, diffusion or count of equivalent paths. Where two fragments meet, a constant is per site, and is to be multiplied by both coverages. The adsorbate's atoms vibrate harmonically on a rigid slab, with imaginary modes and those under 50 cm⁻¹ raised to that, which understates the entropy of what is loosely bound. They leave out the layer's own vibrations and the entropy of its arrangements. The products apart have no energy here, so no rise to them is counted.", "°C": [200, 300, 400], "forward": {"rev-vdW-DF2_zero_point_change_to_the_top_eV": -0.01, "rev-vdW-DF2_prefactor_over_the_top_at_300_°C_per_s": "1.5e+12", "log10_rate_constant_per_s": {"rev-vdW-DF2": [9.0, 9.6, 10.0], "r²SCAN+rVV10": [1.6, 3.4, 4.8], "optB88-vdW": [9.3, 9.8, 10.2], "RPBE": [7.6, 8.4, 9.0], "range": [7.7, 6.4, 5.4], "range_without_RPBE": [7.7, 6.4, 5.4]}}, "from_the_gas": {"about": "Of an ideal gas that is trapped at every collision, and then either leaves or takes this step, on 15 sites a nm². It assumes a free way to where the path begins, which may be a ready hole in the layer, so the real chance may be orders of magnitude lower, as by the entrance's factor.", "collisions_per_site_and_s_at_10_Pa": [5800.0, 5300.0, 4900.0], "log10_chance_per_collision_if_the_way_in_is_free": {"rev-vdW-DF2": [-0.4, -1.3, -2.0], "r²SCAN+rVV10": [0.0, -0.4, -1.1], "optB88-vdW": [0.0, -0.3, -1.0], "RPBE": [-23.6, -20.6, -18.4], "range": [23.6, 20.3, 17.4], "range_without_RPBE": [0.4, 1.0, 1.0]}}}, "in_rev-vdW-DF2": {"apart": {"MoF5*": "Mo to 1 Mo and 3 Si; F to 1 Si (×3)"}, "along_the_path": {"before": {"eV_against_the_top_on_the_structures_mesh": -0.13, "parting_Mo1–F2_Å": 2.32, "bonded": "Mo to 2 Mo and 5 Si; F to 1 Si (×3); F to 1 Mo"}, "top": {"eV_against_the_top_on_the_structures_mesh": 0.0, "parting_Mo1–F2_Å": 3.29, "bonded": "Mo to 1 Mo and 4 Si; F to 1 Si (×3); F to 1 Mo"}, "after": {"eV_against_the_top_on_the_structures_mesh": -0.05, "parting_Mo1–F2_Å": 3.73, "bonded": "Mo to 1 Mo and 4 Si; F to 1 Si (×3); F to 1 Mo"}}, "at_the_top": {"bonds_to_the_slab_Å": {"Mo1–Si(s)": [2.57, 2.62, 2.71, 2.72], "Mo1–Mo(s)": [2.93], "F2–Si(s)": [1.66], "F3–Si(s)": [1.84], "F5–Si(s)": [1.85], "F6–Mo(s)": [2.17]}, "own_bonds_Å": {"Mo1–F3": 2.17, "Mo1–F4": 1.91, "Mo1–F5": 2.16, "Mo1–F6": 2.08}, "bader_charge_e": -2.5, "bader_charges_e": {"Mo1": 1.27, "F2": -0.87, "F3": -0.81, "F4": -0.61, "F5": -0.8, "F6": -0.68}, "work_function_eV": {"the_layer_alone": 4.03, "with_it": 4.76}, "wavenumbers_cm-1": "39 103 121 144 160 177 183 194 207 259 264 312 341 374 395 430 551 577", "to_the_nearest_spectators_Å": ["F3–H(l) 2.19", "F2–H(l) 2.25", "F5–H(l) 2.42"], "structure_Å": "Mo1 0.00 0.00 0.50; F2 -2.74 1.66 1.27; F3 1.15 1.76 1.05; F4 -0.08 -0.04 2.41; F5 -1.89 -0.93 0.99; F6 1.94 -0.72 0.72; Si(s) -0.29 0.23 -2.09; Mo(s) 2.16 -0.44 -1.42; Si(s) -1.92 -1.40 -0.80; Si(s) 1.36 1.99 -0.76; Si(s) 0.16 -2.53 0.12; Si(s) -3.00 1.51 -0.36; H(l) 2.92 1.08 2.14; H(l) -4.70 0.86 2.03; H(l) -4.02 -1.37 2.05"}}, "notes": ["In RPBE the reactant lies above the free molecule at this structure, so barriers and rates from that state mean little there."], "doubts": ["Some of these results are doubtful; see the notes after them."], "notes_on_the_results": {"doubts": ["MoF5*, with the layer, moves an atom of the slab by about 1.23 Å, so it doesn't simply lie on the face as that was cut.", "On a rigid slab the saddle has no imaginary mode, so its lowest one is left out of the rates.", "The top, with the layer, moves an atom of the slab by about 0.95 Å, so it doesn't simply lie on the face as that was cut."]}, "run_times": ["a search for a fragment's layers with the learned potential PET-MAD (156 atoms): 6,639 s on 16 vCPUs (AMD EPYC).", "anneals by molecular dynamics, and relaxations with a learned potential, and not DFT (116 atoms): 93 s on one shared H100.", "relaxations with a learned potential, and not DFT (116 atoms): 1 s on one shared H100.", "rev-vdW-DF2 relaxation of a slab in our DFT code, 5 runs (116 atoms): 142 to 665 s each on 16 vCPUs (AMD EPYC, Intel Xeon).", "rev-vdW-DF2 single point on a slab in our DFT code, with a search for lower electronic states, 2 runs (116 atoms): 53 to 306 s each on 16 vCPUs (AMD EPYC, Intel Xeon).", "a search for a fragment's poses with the learned potential PET-MAD (90 atoms): 601 s on 16 vCPUs (AMD EPYC).", "a search for a step's saddles with the learned potential PET-MAD, 2 runs (90 to 122 atoms): 880 to 2,483 s each on 16 vCPUs (AMD EPYC, Intel Xeon).", "a search for a fragment's poses among spectators with the learned potential PET-MAD (122 atoms): 1,480 s on 16 vCPUs (AMD EPYC).", "rev-vdW-DF2 search for a saddle and its ends in our DFT code, with the learned potential PET-MAD choosing the steps (122 atoms): 11,959 s on 16 vCPUs (Intel Xeon).", "r²SCAN+rVV10 single point on a slab in our DFT code, with a search for lower electronic states, 2 runs (116 to 122 atoms): 138 to 146 s each on 16 vCPUs (AMD EPYC).", "optB88-vdW single point on a slab in our DFT code, with a search for lower electronic states, 2 runs (116 to 122 atoms): 69 to 117 s each on 16 vCPUs (AMD EPYC, Intel Xeon).", "RPBE single point on a slab in our DFT code, with a search for lower electronic states, 2 runs (116 to 122 atoms): 39 to 50 s each on 16 vCPUs (AMD EPYC).", "rev-vdW-DF2 single point on a slab in our DFT code, with a search for lower electronic states (122 atoms): 304 s on 32 vCPUs (AMD EPYC).", "rev-vdW-DF2 force constants of an adsorbate by finite differences in our DFT code (122 atoms): 1,531 s on 16 vCPUs (Intel Xeon)."]}